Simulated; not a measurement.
{"formula": "Tl2AgInF6", "space_group": "Fm-3m", "property": "refractive index and optical absorption", "method": {"name": "r²SCAN by independent particles, moved to HSE06's gap, without excitons, local fields, phonons or spin–orbit coupling", "program": "dft", "known_error": "In our tests on 54 crystals with direct gaps over 1.2 eV, it missed the refractive index measured below the gap by 3% on average, while Abbe numbers were about a quarter too high, and absorption near the edge was often only half the measured."}, "notes": ["If p, d or f levels of Tl form a band edge, spin–orbit coupling mixes them, which can brighten a weak or forbidden transition, though not one that parity forbids.", "The onsets share the error of HSE06's gap. In our tests on ten halides of Tl or Pb, HSE06 without spin–orbit coupling missed the measured gap by 0.3 eV on average, either way.", "In our tests on five halides of Tl or Pb, HSE06's gap with the coupling was 0.4 to 1.0 eV narrower than the measured one.", "The remaining notes are on the crystal's structure and ground state.", "r²SCAN puts Cu's and Ag's filled d levels too high, so such a compound's gap is typically 1 to 2 eV too narrow, and can close.", "With spin–orbit coupling a gap in r²SCAN is usually too narrow, so it needn't be nearer the real one than the gap without."], "caution": "Some of these results are doubtful; see the notes after them.", "structure": {"cell": {"a": 8.891}, "sites": [["Tl", "8c", 0.25, 0.25, 0.25], ["Ag", "4a", 0, 0, 0], ["In", "4b", 0.5, 0.5, 0.5], ["F", "24e", 0.267, 0, 0]], "relaxed_in": "r²SCAN", "starting_structure": "a calculated one from the Alexandria database"}, "values": {"refractive_index_at_long_wavelengths": 1.74, "electronic_permittivity": 3.03, "refractive_index_at_589_nm": 1.77, "abbe_number": 33, "onset_of_direct_absorption_at_1_per_μm_eV": 4.49, "onset_above_band_gap_eV": 0.61, "onset_of_direct_absorption_at_10_per_μm_eV": 4.85, "direct_absorption_at_589_nm_per_μm": 0, "efficiency_of_an_ideal_solar_cell_0.5_μm_thick_by_direct_absorption_percent": 0.0}, "ground_state": {"method": "r²SCAN", "program": "dft", "energy_above_hull_meV_per_atom": 15, "magnetic_order": "none"}, "notes_on_the_results": {"notes": ["Every transition is moved up by 1.27 eV, which makes the least direct gap 3.88 eV, as in HSE06. That is also its band gap.", "The transition across r²SCAN's least direct gap, at X, is forbidden or nearly so: its Kane energy 2|p|²/m is under 0.01 eV. The first transition at that point whose mean Kane energy is 1 eV or more lies 2.24 eV higher.", "Direct absorption that is under 1 per μm, but can still matter in a thick piece, begins at the least direct gap of 3.88 eV.", "Up to 11 eV, the mean ε₂, smoothed by 0.1 eV, has peaks of 1.7 at 5.1 eV, 3.6 at 7.3 eV, 4.4 at 8.4 eV and 5.1 at 9.5 eV.", "Spin–orbit coupling, which is left out, narrows the least direct gap by 0.22 eV, and may move the onsets by as much.", "The remaining notes are on the crystal's structure and ground state.", "The crystal lies 15 meV per atom above another structure of this formula, one from OQMD in space group R-3."]}, "run_times": {"this_property": ["HSE06 single point (10 atoms, 4×4×4 k-mesh): 5 s on 16 vCPUs (AMD EPYC).", "r²SCAN single point with independent-particle optics (10 atoms, 5×5×5 k-mesh, 86 bands, k·p interpolation between the k-points): 35 s on 4 vCPUs (Intel Xeon).", "r²SCAN single point with independent-particle optics (10 atoms, 5×5×5 k-mesh, 1 k-point for the optics, 18 empty bands): 11 s on 4 vCPUs (Intel Xeon).", "Together these used 4.4 vCPU-minutes."]}}